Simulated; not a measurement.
{"formula": "LiFeV(PO4)2(OH)2", "space_group": "P1", "property": "altermagnetism and spin splitting", "method": {"name": "r²SCAN+U (U = 2.5 eV on Fe and 1 eV on V)", "program": "dft", "known_error": "Its classing of a given order agreed with a second analysis for all 137 antiferromagnets in our tests, so it is as sure as the calculated order and structure."}, "notes": ["The remaining notes are on the crystal's structure and ground state.", "In our tests on oxides, the gap in r²SCAN with a U missed measured ones by 0.5 eV on average, and was about as often too wide as too narrow.", "r²SCAN+U can choose the wrong magnetic order, or give one to a crystal that really has none."], "structure": {"cell": {"a": 5.245, "b": 5.235, "c": 7.312, "alpha": 105.99, "beta": 109.13, "gamma": 98.63}, "sites": [["Li", "1a", -0.0304, -0.0148, -0.0141], ["Fe", "1a", 0.7885, 0.4079, 0.8561], ["V", "1a", 0.7977, 0.4238, 0.3663], ["H", "1a", 0.1348, 0.445, 0.1982], ["H", "1a", 0.4742, 0.4704, 0.5434], ["P", "1a", 0.1279, 0.077, 0.6286], ["P", "1a", 0.469, 0.7639, 0.0964], ["O", "1a", 0.0438, 0.7752, 0.4791], ["O", "1a", 0.0911, 0.2699, 0.5009], ["O", "1a", 0.1609, 0.6942, 0.9545], ["O", "1a", 0.4324, 0.1484, 0.7722], ["O", "1a", 0.4971, 0.577, 0.2289], ["O", "1a", 0.5478, 0.07, 0.2347], ["O", "1a", 0.6734, 0.4821, 0.5884], ["O", "1a", 0.662, 0.7313, 0.9791], ["O", "1a", 0.9429, 0.102, 0.7531], ["O", "1a", 0.9348, 0.3501, 0.1358]], "relaxed_in": "r²SCAN+U (U = 2.5 eV on Fe and 1 eV on V)", "starting_structure": "a calculated one from the Materials Project"}, "values": {"is_altermagnet": false, "largest_spin_moment_within_a_sphere_μB": 4.01}, "ground_state": {"method": "r²SCAN+U", "program": "dft", "energy_above_hull_meV_per_atom": 14, "magnetic_order": "antiferromagnetic"}, "notes_on_the_results": {"notes": ["In the calculated order, spins are opposed in all of the Fe–V pairs at 3.62 Å and in all at 3.69 Å. The real crystal's pattern can be another.", "It isn't an altermagnet, since a translation takes one spin's atoms to the other's, which makes the two spins' bands the same at every k-point. None of the orders that were searched is one."]}}